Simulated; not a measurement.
{"formula": "Cu2Au8Sn", "space_group": "Cmmm", "property": "optical response and colour of a metal", "method": {"name": "r²SCAN", "program": "dft", "known_error": "In our tests on 21 metals, its reflectance near 633 nm missed the measured one by 4 percentage points in the median, but by 19 to 28 in copper, TiN and AuAl₂, and in an earlier test by 38 in VN."}, "notes": ["The spectrum is that of independent particles, without local fields or spin–orbit coupling. The free electrons' damping isn't calculated, but taken as 0.1 eV. The transitions between bands are smeared by 0.1 eV, and their lifetimes, which would smooth peaks and dips, are left out.", "A reflectance is a flat surface's at normal incidence, and the colour is that of its mirror reflection in daylight. They and ε are means over polarisations. The film is free-standing and has that mean ε, and the sunlight is AM1.5G. The sphere is far smaller than the wavelength, and a value for a range is a mean over photon energy.", "r²SCAN puts the filled d bands of Au too high, so any transitions from them begin too low, in a true metal by some tenths of an eV.", "The lowest plasmon is taken as the first energy at which ε₁ rises through zero with an ε₂ under 2, or under 5 if that zero is sharp."], "values": {"unscreened_plasma_energy_of_free_electrons_eV": 5.89, "least_unscreened_plasma_energy_over_polarisations_eV": 5.39, "polarisation_of_plasmon_and_onset": "along b", "lowest_plasmon_eV": null, "interband_onset_eV": null, "reflectance_percent": {"450 nm": 56, "550 nm": 62, "633 nm": 69, "650 nm": 70}, "permittivity_at_633_nm": {"ε1": -11, "ε2": 12}, "interband_ε2": {"0.5 eV": 131, "0.75 eV": 76, "1 eV": 41, "1.25 eV": 23, "1.5 eV": 16, "2 eV": 12, "3 eV": 8.9, "5 eV": 5.0}, "plasmonic_quality_−ε1/ε2_at_633_nm": 0.88, "colour_CIELAB": {"L*": 83, "a*": 1, "b*": 6, "C*": 7}, "sunlight_absorbed_by_an_opaque_piece_percent": 27, "daylight_through_a_10_nm_film_percent": 32, "width_of_hyperbolic_range_eV": 0.0, "absorption_of_a_small_sphere_in_water_um2_per_um3": {"400 to 700 nm": 22, "700 to 1350 nm": 3.1}, "mean_interband_ε2_from_800_to_2500_nm": 50}, "structure": {"cell": {"a": 8.281, "b": 11.184, "c": 4.149}, "sites": [["Cu", "4i", 0, 0.1104, 0], ["Au", "4h", 0.1652, 0, 0.5], ["Au", "4j", 0, 0.2442, 0.5], ["Au", "8p", 0.1792, 0.3614, 0], ["Sn", "2c", 0.5, 0, 0.5]], "relaxed_in": "r²SCAN", "starting_structure": "a calculated one from the Alexandria database"}, "ground_state": {"method": "r²SCAN", "program": "dft", "energy_above_hull_meV_per_atom": 71, "magnetic_order": "none"}, "notes_on_the_results": {"notes": ["The free electrons' plasma energy is 5.89 eV (5.4 along a, 6.1 along b and 6.1 along c). The plasmon is given for light polarised along b, where the crystal conducts best. That polarisation's ε₁ first rises through zero at 8.92 eV, but with an ε₂ of 2.9 that is too damped to count as a plasmon. With such a loss a zero counts only if its width is under a fifth of its energy, and this one's width is 7.14 eV. That polarisation has no plasmon up to 22 eV.", "For light polarised along b, the ε₂ of the transitions between bands is already over 1 at 0.3 eV, the lowest energy that is looked at, so no onset is given.", "At 633 nm, depending on the polarisation, it reflects 69% along a, 65% along b and 71% along c, a contrast of 6 points.", "The absorption of a small sphere of it in water has no strong, clear peak between 0.5 and 5 eV, but rises to 85 μm² per μm³ by 5 eV. The sphere's plasmon needs ε₁ near −3.5 and a small ε₂.", "From 5.73 eV to 7.93 eV, ε₁ is negative for one polarisation and positive for another. But to count as hyperbolic it has to be larger in size than ε₂ in both, and no such range is 0.05 eV wide. Within that stretch it comes nearest at 5.88 eV, where ε is −0.32 + 4.3i along a, −0.24 + 4.4i along b and 0.34 + 4.4i along c."]}, "run_times": {"this_property": ["r²SCAN single point with independent-particle optics (11 atoms, 336 k-points, 168-point k-mesh for the optics, 161 bands, k·p interpolation between the k-points): 4.0 min on 4 vCPUs (Intel Xeon)."]}}